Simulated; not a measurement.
{"formula": "MgRu2O6", "space_group": "P-31m", "property": "infrared spectrum", "method": {"name": "r²SCAN, from the harmonic vibrations at Γ and the Born charges, with those charges from Berry phases, and with the electronic permittivity in HSE06", "program": "dft", "known_error": "In our tests of r²SCAN on 200 measured infrared and Raman lines of 41 crystals, half of the frequencies were within 1.6% and nine in ten within 7%, soft ones worst, but no intensity was compared with a measurement; none of those tests was on a magnet."}, "notes": ["In our tests HSE06's electronic permittivity was 5% below the measured one in MnO, and 7 to 25% below PBEsol+U's in four oxides.", "By symmetry, the optical modes are 2A1g + 4Eg, seen in Raman spectra alone; 3A2u + 4Eu, seen in infrared spectra alone; and A1u + 2A2g, seen in neither.", "Only a few kinds of bond are examined in naming a mode's motion, so it may also stretch others.", "The lines are at their harmonic, transverse frequencies. Stability away from Γ wasn't calculated. Intensities are areas, averaged over directions and for a mole of the formula as it's written. A relative one has the largest as 100, and is null where symmetry forbids the line. Brackets give the direction of the field that is absorbed. Only the main shares of the kinetic energy are given.", "The remaining notes are on the crystal's structure and ground state.", "r²SCAN can choose the wrong magnetic order, or give one to a crystal that really has none."], "caution": "The crystal's structure or ground state is in some doubt; see the notes after the results.", "structure": {"cell": {"a": 5.033, "c": 4.483}, "sites": [["Mg", "1a", 0, 0, 0], ["Ru", "2d", "1/3", "2/3", 0.5], ["O", "6k", 0.3513, 0, 0.2651]], "relaxed_in": "r²SCAN", "starting_structure": "a guess, made by putting other elements into another crystal's structure, and relaxing or resizing it with learned potentials"}, "values": {"infrared_active_lines": 7, "strongest_line_cm-1": 453, "its_intensity_km_per_mol": 8541, "total_intensity_km_per_mol": 15605, "highest_polar_longitudinal_frequency_cm-1": 739, "lines": [{"frequency_cm-1": 121, "symmetry": "A2g", "relative_intensity": null, "raman_active": false, "kinetic_energy": "Ru 100%"}, {"frequency_cm-1": 201, "symmetry": "Eg", "relative_intensity": null, "raman_active": true, "kinetic_energy": "Ru 70%, O 30%"}, {"frequency_cm-1": 243, "symmetry": "A2u (∥ c)", "relative_intensity": 5, "raman_active": false, "kinetic_energy": "O 52%, Mg 48%"}, {"frequency_cm-1": 267, "symmetry": "Eu (⊥ c)", "relative_intensity": 0, "raman_active": false, "kinetic_energy": "Mg 84%"}, {"frequency_cm-1": 295, "symmetry": "Eu (⊥ c)", "relative_intensity": 62, "raman_active": false, "kinetic_energy": "O 79%"}, {"frequency_cm-1": 295, "symmetry": "A2u (∥ c)", "relative_intensity": 2, "raman_active": false, "kinetic_energy": "O 45%, Mg 44%"}, {"frequency_cm-1": 304, "symmetry": "Eg", "relative_intensity": null, "raman_active": true, "kinetic_energy": "O 92%"}, {"frequency_cm-1": 394, "symmetry": "A1g", "relative_intensity": null, "raman_active": true, "kinetic_energy": "O 100%"}, {"frequency_cm-1": 427, "symmetry": "A2g", "relative_intensity": null, "raman_active": false, "kinetic_energy": "O 100%", "motion": "stretches Ru–O"}, {"frequency_cm-1": 453, "symmetry": "Eu (⊥ c)", "relative_intensity": 100, "raman_active": false, "kinetic_energy": "O 91%", "motion": "stretches Ru–O"}, {"frequency_cm-1": 537, "symmetry": "Eg", "relative_intensity": null, "raman_active": true, "kinetic_energy": "O 100%", "motion": "stretches Ru–O"}, {"frequency_cm-1": 562, "symmetry": "A2u (∥ c)", "relative_intensity": 13, "raman_active": false, "kinetic_energy": "O 73%, Ru 26%", "motion": "stretches Ru–O"}, {"frequency_cm-1": 575, "symmetry": "Eu (⊥ c)", "relative_intensity": 0, "raman_active": false, "kinetic_energy": "O 97%", "motion": "stretches Ru–O"}, {"frequency_cm-1": 576, "symmetry": "Eg", "relative_intensity": null, "raman_active": true, "kinetic_energy": "O 79%, Ru 21%", "motion": "stretches Ru–O"}, {"frequency_cm-1": 630, "symmetry": "A1g", "relative_intensity": null, "raman_active": true, "kinetic_energy": "O 100%", "motion": "stretches Ru–O"}, {"frequency_cm-1": 644, "symmetry": "A1u", "relative_intensity": null, "raman_active": false, "kinetic_energy": "O 100%", "motion": "stretches Ru–O"}]}, "ground_state": {"method": "r²SCAN", "program": "dft", "energy_above_hull_meV_per_atom": 50, "magnetic_order": "antiferromagnetic"}, "notes_on_the_results": {"notes": ["The Born charges, as means over directions and each element's atoms, are 2.64 for Mg, 6.96 for Ru and −2.76 for O. A line's dipole needn't follow from the mean Born charges, since their principal values run from 3.07 to 8.90 for Ru and from −5.08 to −1.16 for O.", "The remaining notes are on the crystal's structure and ground state.", "The crystal lies 50 meV per atom above another structure of this formula, one from OQMD in space group P4_2/mnm.", "Without a U, the gap in r²SCAN of a compound with moments on an open d shell can be several times too narrow.", "The ground state leaves out spin–orbit coupling, which is strong on Ru, and can change or remove the moments, and with them the order and any gap."]}, "run_times": {"this_property": ["r²SCAN finite-difference Γ-point phonons with their ground state (18 atoms, 144 k-points, spin-polarised): 2.0 min on 16 vCPUs (Intel Xeon).", "r²SCAN single point with Berry-phase polarisation, 7 runs (18 atoms, 320 k-points, spin-polarised): 10 to 89 s each on 16 vCPUs (Intel Xeon), summing to 7.6 min.", "HSE06 single point (18 atoms, 48 k-points, spin-polarised): 27 s on 16 vCPUs (Intel Xeon).", "HSE06 DFPT permittivity and Born charges with their ground state (18 atoms, 48 k-points, further k-points of its own for the field's response, spin-polarised): 3.4 min on 32 vCPUs (Intel Xeon).", "Together these used 4.5 vCPU-hours."]}}